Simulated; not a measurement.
{"formula": "ZnSc6S5", "space_group": "C2/m", "property": "orbital make-up of the electronic states", "method": {"name": "r²SCAN, with Löwdin's projections of the states", "program": "our DFT code", "known_error": "In our tests on 61 crystals, our DFT code and VASP agreed within 0.05 eV on a centre and 1 point on a share nine times in ten, but another choice of orbitals often changes a share by 10 to 60% of itself, and typically moves a centre by 0.1 eV, or by 0.3 for an early metal's d and 0.7 for a metal's p."}, "notes": ["Our DFT code projects the states on free atoms' orbitals, made orthogonal by Löwdin's method, and our own script averages over energy, so counts and shares are approximate.", "A shell's centre is the mean energy of the middle 80% of its filled states, over all its element's atoms, and its marks are the means around their 10% and 90% points. Its count includes its share of the bonds, so a formally empty shell has one too.", "In our tests against measurement (in arXiv:1505.05245 and arXiv:2007.11150), r²SCAN put the d states of Zn and Cd 1.6 to 3.2 eV too high.", "Energies are from the Fermi level, and states are counted down to −17 eV. A shell may have gaps between its marks, so its centre is a mean and needn't be a level. Weight in a distant band can pull a mark far out, and the centre too.", "Densities of states are of both spins, and are converged to about 5%, except beside narrow peaks and in dips. Those at the Fermi level are averaged over about 0.1 eV, so beside a steep edge they take in its tail.", "The rest of the states lies in shells that aren't named, such as most elements' outer s, or in no orbital, as between the atoms. Most metals' empty p shells aren't projected on, so their neighbours' counts and shares take in part of that weight.", "The d shell of Sc is wide enough to take in part of the neighbours' states, so its weight in the filled states and at the Fermi level can be too high."], "values": {"filled_shells": {"Zn 3d": {"electrons_per_atom": 9.9, "centre_eV": -7.54, "lower_mark_eV": -7.6, "upper_mark_eV": -7.5}, "Sc 3d": {"electrons_per_atom": 2.0, "centre_eV": -3.05, "lower_mark_eV": null, "upper_mark_eV": -0.4}, "S 3p": {"electrons_per_atom": 4.8, "centre_eV": -5.39, "lower_mark_eV": -6.8, "upper_mark_eV": -4.3}}, "states_at_the_fermi_level_per_eV_per_atom": 0.35, "mean_states_per_eV_per_atom_in_ranges_from_the_fermi_level": {"−1.5 to 0 eV": 0.44, "−0.3 to 0 eV": 0.31, "0 to 0.3 eV": 0.43, "0 to 1.5 eV": 0.73}, "shares_at_the_fermi_level_percent": {"Sc 3d": 80, "S 3p": 7, "the rest": 13}, "states_at_the_fermi_level_per_eV_per_atom_of_its_element": {"Zn 3d": 0.015, "Sc 3d": 0.55, "S 3p": 0.055}}, "structure": {"cell": {"a": 6.435, "b": 11.132, "c": 6.428, "beta": 109.46}, "sites": [["Zn", "2a", 0, 0, 0], ["Sc", "4i", 0.2507, 0, 0.7523], ["Sc", "8j", 0.2507, 0.3333, 0.7512], ["S", "2d", 0, 0.5, 0.5], ["S", "4g", 0, 0.3338, 0], ["S", "4h", 0, 0.1676, 0.5]], "relaxed_in": "r²SCAN", "starting_structure": "a calculated one from the Alexandria database"}, "ground_state": {"method": "r²SCAN", "program": "our DFT code", "energy_above_hull_meV_per_atom": 31, "magnetic_order": "none"}, "notes_on_the_results": {"notes": ["Part of Sc 3d lies far down, among the s bands, which pull its lower mark down to −8.7 eV, so that isn't given as a value.", "Within 1.5 eV of the Fermi level the density of states, per eV and atom and averaged over about 0.1 eV, is highest (1.26) at the upper end of that range. Within 1.5 eV of the Fermi level it is lowest (0.21) at the lower end of that range."]}, "run_times": {"this_property": ["Our DFT code, r²SCAN single point with density of states (12 atoms, 294 k-points, 1,859-point k-mesh for the density of states): 44 s on 16 vCPUs (AMD EPYC)."]}}